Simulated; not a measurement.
{"formula": "LaMgNi4", "space_group": "F-43m", "property": "magnetic ordering temperature, exchange couplings and magnons", "method": {"name": "r²SCAN linear response, with a classical Monte Carlo", "program": "The DFT code and UppASD 6.0.2"}, "notes": ["The spins are turned slightly, with all the electrons free to relax, and the energy is mapped on E = −Σ J e·e over pairs of unit vectors, so a positive J favours parallel spins.", "The Curie–Weiss temperature is much rougher than an ordering temperature, and can have the wrong sign where couplings compete.", "A coupling's neighbours are the number of such pairs that an atom of its first site has, on average."], "caution": "Some of these results are doubtful; see the notes after them.", "values": {"curie_temperature_K": 73, "mean_field_temperature_K": 92, "curie_weiss_temperature_K": 92, "model_keeps_the_order": true, "magnon_bandwidth_meV": 338, "mean_spins_with_what_they_induce_μB": {"Ni": 0.18}, "chief_couplings": [{"pair": "Ni–Ni", "distance_Å": 2.46, "neighbours": 3, "J_meV": 2.88}, {"pair": "Ni–Ni", "distance_Å": 2.54, "neighbours": 3, "J_meV": 2.91}, {"pair": "Ni–Ni", "distance_Å": 4.34, "neighbours": 12, "J_meV": 0.31}, {"pair": "Ni–Ni", "distance_Å": 5.01, "neighbours": 12, "J_meV": 0.08}, {"pair": "Ni–Ni", "distance_Å": 5.61, "neighbours": 6, "J_meV": -0.11}, {"pair": "Ni–Ni", "distance_Å": 6.59, "neighbours": 12, "J_meV": 0.14}]}, "structure": {"cell": {"a": 7.08}, "sites": [["La", "4a", 0, 0, 0], ["Mg", "4c", 0.25, 0.25, 0.25], ["Ni", "16e", 0.6231, 0.6231, 0.6231]], "relaxed_in": "r²SCAN", "starting_structure": "a calculated one from the Materials Project"}, "ground_state": {"method": "r²SCAN", "program": "dft", "energy_above_hull_meV_per_atom": 0, "magnetic_order": "ferromagnetic", "kind_of_order_is_decided_in_this_method": false}, "notes_on_the_results": {"notes": ["No d or f shell in it has a moment of over 0.25 μB, so the model takes the atoms with the largest moments for its spins. Such moments needn't act as rigid spins, so its temperatures may be far off.", "In this calculation it is a metal. The moment on La (0.10 μB) counts as induced, and not as a spin. Induced moments are by Hirshfeld's partitioning.", "All of one atom's couplings add up to: Ni +23.7 meV. The model fades them out between 12 and 24 Å, and each sum is of the faded ones, though the chief couplings are given whole.", "In the model this order is stable against every small turn, so no spiral, canting or other order lies lower.", "Moments this small change their size as they turn, which the model leaves out, so the temperatures may be wrong by a factor of two or more.", "The magnons are from linear spin-wave theory without anisotropy, and the stiffness D of ħω = Dq² is 465 meV Å². That is an exchange stiffness A of 1.5 pJ/m. But the long waves depend too much on distant couplings for that to be given as a value. The higher magnons would be broadened by the electrons' spin flips. The model holds these small moments at a fixed size, so its magnons may be far off.", "The response is on a k-mesh of 1,024 points, with a smearing of 0.1 eV.", "A metal's distant couplings converge slowly. In our test on 142 metals of up to 16 atoms, by the force theorem, a k-mesh 1.5 times as fine, with the couplings faded out by 36 Å, changed the mean-field temperature by a median 1%. It changed those stiffnesses and magnon speeds that we would give as values by a median 3%, and one in ten by over 14%, and it reversed the order's stability against small turns in 9 of the metals.", "The remaining notes are on the crystal's structure and ground state.", "The magnetic order is undecided, since the lowest states are too close to rank with confidence. DFT often gives a metal weak moments that the real one lacks, so this one's may not be real."]}, "run_times": {"this_property": ["r²SCAN single point (6 atoms, 6×6×6 k-mesh, spin-polarised, light settings): 13 s on 4 vCPUs (Intel Xeon).", "r²SCAN single point with exchange couplings (6 atoms, 1,024 k-points, spin-polarised): 4.5 min on 8 vCPUs (Intel Xeon).", "UppASD, classical Heisenberg Monte Carlo temperature scan with the model's ground state and spin waves (4 spins and 5,176 couplings per cell, supercells of some thousands of spins): 6.9 min on 4 vCPUs (AMD EPYC).", "Together these used 65 vCPU-minutes."]}}